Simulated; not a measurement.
{"formula": "CaFe2Al3", "space_group": "Cmcm", "property": "electric field gradients and quadrupole couplings", "method": {"name": "r²SCAN", "program": "dft", "known_error": "In our tests on 74 crystals, none a known magnet or with a U, 83 quadrupole couplings lay typically 10% from the measured ones, but small ones can be far off, and in four salts with nearly degenerate d orbitals Fe's Mössbauer splittings were mostly 1.6 to 3 times too large."}, "notes": ["The gradients are for atoms at rest. Vzz is the tensor's principal value of largest size. A coupling is the size of eQVzz/h, for the isotope's tabulated quadrupole moment Q (Stone, IAEA, INDC(NDS)-0833, 2021). A site's number counts its element's sites in the structure's order.", "The gradients are those of the magnetic state, whose order, uneven filling of the orbitals or slight distortion can give a site a gradient or an asymmetry that the structure's symmetry forbids. Where it makes a site's atoms differ, the largest is given. An NQR line leaves out the hyperfine field of that order, which would split it.", "The remaining notes are on the crystal's structure and ground state.", "r²SCAN puts the magnetic metals Cr, Fe and Co too low in energy beside many of their compounds, so one that has been made can seem unstable, most of all where that element is among its competing phases.", "r²SCAN can give a metal moments that are too large, or that the real one lacks, and can choose the wrong order."], "caution": "Some of these results are doubtful; see the notes after them.", "values": {"sites": {"Ca": {"Vzz_1e21_V_per_m2": -2.91, "asymmetry": 0.17, "isotope": "43Ca", "quadrupole_coupling_size_MHz": 2.87, "highest_NQR_line_MHz": 0.613}, "Fe": {"Vzz_1e21_V_per_m2": -6.6, "asymmetry": 0.55}, "Al1": {"Vzz_1e21_V_per_m2": -3.37, "asymmetry": 0.92, "Vzz_axis": "along a", "isotope": "27Al", "quadrupole_coupling_size_MHz": 12.0, "highest_NQR_line_MHz": 3.2}, "Al2": {"Vzz_1e21_V_per_m2": -3.75, "asymmetry": 0.69, "isotope": "27Al", "quadrupole_coupling_size_MHz": 13.3, "highest_NQR_line_MHz": 3.71}}}, "structure": {"cell": {"a": 9.998, "b": 8.32, "c": 5.063}, "sites": [["Ca", "4c", 0, 0.1595, 0.25], ["Fe", "8e", 0.2876, 0, 0], ["Al", "4c", 0, 0.5483, 0.25], ["Al", "8g", 0.2013, 0.7653, 0.25]], "relaxed_in": "r²SCAN", "starting_structure": "a calculated one from the Alexandria database"}, "ground_state": {"method": "r²SCAN", "program": "dft", "energy_above_hull_meV_per_atom": 77, "magnetic_order": "antiferromagnetic"}, "notes_on_the_results": {"notes": ["By Löwdin's projections, Al1's p orbital along the axis of Vzz holds 0.93 electrons, and the two across it 0.76 each on average; Al2's p orbital along the axis of Vzz holds 0.98 electrons, and the two across it 0.78 each on average. These counts move charge from anions to cations, so they compare only between sites with like neighbours, and to about 0.03 electron. In our tests an imbalance of under 0.2 electron followed the gradient poorly.", "At Ca and Fe, a coarser mesh of k-points may change the gradient by up to a quarter, or by 0.04 × 10²¹ V/m² where it is small.", "Where the asymmetry is near 1, Vzz's sign and axis say little.", "The remaining notes are on the crystal's structure and ground state.", "In its magnetic order, a distortion strains the crystal by up to 0.5% and shifts atoms by up to 0.01 Å, which is averaged out in the structure that is given."]}, "run_times": {"this_property": ["r²SCAN single point with electric field gradients, 2 runs (24 atoms, spin-polarised): 53 s (216 k-points) and 95 s (448 k-points) on 16 vCPUs (AMD EPYC).", "r²SCAN single point (24 atoms, 216 k-points, spin-polarised): 58 s on 16 vCPUs (AMD EPYC).", "Together these used 55 vCPU-minutes."]}}